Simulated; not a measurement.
{"material": "amorphous In₀.₉P₀.₁O₁.₆ on Si", "family": "amorphous insulators on silicon, germanium and other cubic channels", "design": {"channel": "Si", "host": "In", "guest": "P", "share": 0.1, "nitrogen": 0}, "what": "one cell of amorphous In₀.₉P₀.₁O₁.₆", "formula": "In40O70P4", "method": "Quenched from the melt with the learned potential PET-MAD, which also gave the vibrations, and relaxed with its cell in r²SCAN (our DFT code). The gap with vibrations is from one snapshot, so its difference from the gap at rest is noisy. A gap is at Γ. It passes over one filled level for every 20 anions, and up to as many empty ones that are spread over fewer than ten atoms. The optical permittivity is from r²SCAN in VASP.", "check_against_measurements": {"summary": "This method failed its check, against internal photoemission from one group on 12 channels and photoemission from seven groups on silicon. Between channels, a change in the insulator's conduction edge over the channel's valence edge was 0.68 eV off (root mean square), where 0.5 was allowed and predicting no change gives 0.70. A change of insulator was 0.69 eV off for electrons, against 0.64, and 0.87 for holes, against 0.92. Without silica, both were about twice as far off as predicting no change. Against internal photoemission, the conduction edges of insulators other than silica lay 0.5 eV too low on silicon, on average, and 0.5 eV too high on germanium. Barriers for holes were 0.7 eV too high on average, and Al₂O₃'s and HfO₂'s on silicon 0.9 to 2.3 eV too high. Nine of the alloy channels weren't compared, SiGe among them. The channel's gap, which the barrier for electrons subtracts, is unchecked, as are the density, the permittivity and the bonds.", "properties": {}}, "caveats": ["By our own rule, a cell is partly crystallised if its cations' strongest Bragg peak is over half a perfect crystal's. Glassy ones have 0.15 to 0.4 of it, and some lie between.", "The hybrid's gaps of these glasses can miss those of real films by about 2 eV either way. Silica's is 9.9 eV against a measured 8.9 (Afanas'ev and Stesmans, 2000)."], "quench_ps": 14.4, "partly_crystallised": false, "density_g_cm3": 6.132, "optical_permittivity_zz": 4.0, "gap_ev": {"r2scan": 1.649, "hse06": 2.633, "dielectric_dependent_pbe0": 3.358, "dielectric_dependent_pbe0_with_vibrations": 3.149}, "cations": {"In": {"anions_around": 5.375, "median_bond_angstrom": 2.155}, "P": {"anions_around": 4.0, "median_bond_angstrom": 1.54}}, "largest_force_left_ev_angstrom": 0.036, "structure_from_learned_potential": {"lattice_angstrom": [[11.667, 0.0, 0.0], [0.0, 11.667, 0.0], [0.0, 0.0, 11.667]], "sites_fractional": [["In", 0.8504, 0.8442, 0.8636], ["O", 0.6193, 0.0352, 0.0495], ["O", 0.638, 0.7492, 0.6513], ["O", 0.5509, 0.7143, 0.8752], ["O", 0.4313, 0.7774, 0.3349], ["O", 0.5212, 0.2936, 0.1923], ["In", 0.0813, 0.3441, 0.1422], ["In", 0.5556, 0.3591, 0.637], ["O", 0.6214, 0.4998, 0.7443], ["In", 0.659, 0.7038, 0.0232], ["O", 0.0908, 0.5698, 0.8843], ["O", 0.2241, 0.227, 0.3795], ["In", 0.3215, 0.9267, 0.3239], ["In", 0.4456, 0.9704, 0.0624], ["O", 0.2191, 0.3649, 0.0332], ["O", 0.6932, 0.2558, 0.6374], ["O", 0.1807, 0.6983, 0.1246], ["In", 0.001, 0.9885, 0.644], ["O", 0.164, 0.6338, 0.658], ["O", 0.3135, 0.5749, 0.2513], ["In", 0.2825, 0.9575, 0.7709], ["In", 0.6357, 0.4352, 0.1809], ["O", 0.8401, 0.0821, 0.6178], ["O", 0.7398, 0.2901, 0.1164], ["In", 0.3127, 0.2584, 0.9256], ["In", 0.0247, 0.4098, 0.8164], ["O", 0.54, 0.7991, 0.1244], ["O", 0.9618, 0.6269, 0.3224], ["O", 0.3057, 0.8849, 0.1368], ["O", 0.1534, 0.4215, 0.3235], ["O", 0.4268, 0.9219, 0.8843], ["O", 0.7009, 0.1636, 0.3556], ["O", 0.7241, 0.9487, 0.2182], ["O", 0.3615, 0.3845, 0.3964], ["In", 0.8254, 0.2758, 0.2986], ["In", 0.9367, 0.6012, 0.0037], ["O", 0.3467, 0.0854, 0.6463], ["O", 0.9118, 0.2479, 0.4583], ["O", 0.7525, 0.8644, 0.0225], ["In", 0.7088, 0.554, 0.4134], ["In", 0.3711, 0.7322, 0.8656], ["O", 0.4744, 0.0102, 0.2578], ["In", 0.5132, 0.511, 0.897], ["O", 0.1908, 0.3747, 0.5316], ["O", 0.1624, 0.0012, 0.3463], ["O", 0.3936, 0.572, 0.7715], ["In", 0.2332, 0.229, 0.6551], ["In", 0.208, 0.5454, 0.022], ["O", 0.3848, 0.3405, 0.6634], ["O", 0.4062, 0.9521, 0.4918], ["In", 0.591, 0.8574, 0.3051], ["In", 0.8758, 0.2751, 0.6283], ["In", 0.7875, 0.7863, 0.5524], ["In", 0.5164, 0.6244, 0.6421], ["O", 0.0911, 0.1373, 0.5916], ["In", 0.7915, 0.5798, 0.7315], ["O", 0.5768, 0.572, 0.2875], ["O", 0.4704, 0.3415, 0.9202], ["In", 0.138, 0.6074, 0.2811], ["In", 0.4297, 0.5508, 0.3827], ["In", 0.0401, 0.8748, 0.3717], ["O", 0.3648, 0.6123, 0.5379], ["In", 0.1386, 0.8455, 0.0424], ["O", 0.1783, 0.7597, 0.3958], ["O", 0.7714, 0.4388, 0.3003], ["O", 0.9401, 0.0359, 0.3323], ["O", 0.3721, 0.6128, 0.0036], ["O", 0.9942, 0.7698, 0.9532], ["O", 0.9981, 0.236, 0.2508], ["O", 0.4785, 0.1584, 0.49], ["O", 0.9053, 0.4442, 0.6888], ["O", 0.9277, 0.8923, 0.5091], ["O", 0.8302, 0.0572, 0.0636], ["O", 0.0937, 0.0128, 0.0484], ["O", 0.3843, 0.8092, 0.693], ["O", 0.7917, 0.6626, 0.8974], ["In", 0.0641, 0.1546, 0.4121], ["O", 0.6232, 0.5295, 0.0342], ["P", 0.8778, 0.7044, 0.2565], ["In", 0.2716, 0.4902, 0.6639], ["In", 0.9786, 0.0776, 0.1611], ["O", 0.2176, 0.1264, 0.8287], ["O", 0.6828, 0.9035, 0.4553], ["P", 0.7302, 0.976, 0.0912], ["P", 0.4473, 0.0533, 0.5629], ["O", 0.9455, 0.236, 0.8011], ["O", 0.9456, 0.8157, 0.2284], ["O", 0.9003, 0.4376, 0.9429], ["O", 0.6891, 0.2084, 0.8857], ["O", 0.9972, 0.2213, 0.0294], ["O", 0.0554, 0.5168, 0.127], ["O", 0.8291, 0.6539, 0.1436], ["In", 0.3805, 0.7138, 0.1642], ["In", 0.2562, 0.758, 0.5636], ["O", 0.7728, 0.7235, 0.336], ["O", 0.7139, 0.9419, 0.7972], ["P", 0.2351, 0.3552, 0.4056], ["O", 0.2126, 0.8163, 0.8778], ["In", 0.5582, 0.867, 0.7608], ["O", 0.4091, 0.139, 0.0187], ["In", 0.0491, 0.1116, 0.8962], ["In", 0.8338, 0.2755, 0.9631], ["In", 0.7945, 0.0406, 0.4437], ["In", 0.5283, 0.1696, 0.3153], ["O", 0.7938, 0.6103, 0.5519], ["O", 0.5635, 0.4949, 0.5137], ["O", 0.9772, 0.9714, 0.8175], ["O", 0.548, 0.0233, 0.6455], ["In", 0.0761, 0.729, 0.7801], ["O", 0.1524, 0.883, 0.6584], ["O", 0.9027, 0.749, 0.7133], ["In", 0.5699, 0.223, 0.024], ["In", 0.7009, 0.1065, 0.738], ["O", 0.1917, 0.3599, 0.7773]]}, "structure_after_r2scan": {"lattice_angstrom": [[11.558, 0.13, -0.464], [0.13, 11.851, -0.139], [-0.464, -0.139, 11.561]], "sites_fractional": [["In", 0.8578, 0.8519, 0.8682], ["O", 0.6344, 0.0331, 0.0612], ["O", 0.6449, 0.732, 0.6536], ["O", 0.5546, 0.7194, 0.8742], ["O", 0.4359, 0.7822, 0.3336], ["O", 0.5204, 0.2911, 0.1934], ["In", 0.0536, 0.3595, 0.1346], ["In", 0.5472, 0.3608, 0.6286], ["O", 0.6096, 0.499, 0.7432], ["In", 0.6712, 0.7028, 0.0235], ["O", 0.0891, 0.5694, 0.8925], ["O", 0.2083, 0.2158, 0.3675], ["In", 0.325, 0.9258, 0.3039], ["In", 0.4622, 0.9647, 0.0596], ["O", 0.2005, 0.3663, 0.0307], ["O", 0.6826, 0.2536, 0.6359], ["O", 0.187, 0.7082, 0.1311], ["In", 0.003, 0.996, 0.6391], ["O", 0.157, 0.6413, 0.6551], ["O", 0.3102, 0.5644, 0.2379], ["In", 0.2812, 0.9686, 0.7724], ["In", 0.6178, 0.4355, 0.1692], ["O", 0.8393, 0.089, 0.607], ["O", 0.7336, 0.2908, 0.1063], ["In", 0.3122, 0.2588, 0.9503], ["In", 0.0246, 0.4078, 0.8323], ["O", 0.5555, 0.7944, 0.1273], ["O", 0.9637, 0.6231, 0.3306], ["O", 0.3283, 0.8744, 0.1169], ["O", 0.1587, 0.4189, 0.3141], ["O", 0.4324, 0.923, 0.8746], ["O", 0.6988, 0.1612, 0.3546], ["O", 0.7372, 0.944, 0.2354], ["O", 0.3636, 0.3581, 0.3933], ["In", 0.8096, 0.275, 0.292], ["In", 0.943, 0.6069, 0.0068], ["O", 0.3506, 0.0922, 0.6512], ["O", 0.8972, 0.2927, 0.4654], ["O", 0.766, 0.8657, 0.0316], ["In", 0.7013, 0.5544, 0.4081], ["In", 0.374, 0.7341, 0.8661], ["O", 0.4793, 0.0095, 0.2576], ["In", 0.5066, 0.5024, 0.8923], ["O", 0.1899, 0.363, 0.5202], ["O", 0.1541, 0.9789, 0.2787], ["O", 0.3843, 0.5744, 0.7713], ["In", 0.2361, 0.2339, 0.6648], ["In", 0.2177, 0.5457, 0.0418], ["O", 0.3818, 0.3471, 0.6681], ["O", 0.3822, 0.9618, 0.4847], ["In", 0.5979, 0.8528, 0.3049], ["In", 0.8611, 0.2824, 0.6341], ["In", 0.7948, 0.7811, 0.554], ["In", 0.5012, 0.6263, 0.6413], ["O", 0.0875, 0.1475, 0.5981], ["In", 0.7735, 0.5885, 0.7276], ["O", 0.5551, 0.5705, 0.2782], ["O", 0.4671, 0.3424, 0.9406], ["In", 0.1409, 0.6199, 0.2837], ["In", 0.4212, 0.5246, 0.3794], ["In", 0.0439, 0.8879, 0.3733], ["O", 0.3462, 0.5963, 0.5269], ["In", 0.1533, 0.851, 0.0404], ["O", 0.1774, 0.7649, 0.3962], ["O", 0.7573, 0.439, 0.2941], ["O", 0.9546, 0.0548, 0.3532], ["O", 0.3761, 0.6134, 0.004], ["O", 0.0014, 0.7731, 0.9564], ["O", 0.9843, 0.251, 0.2523], ["O", 0.4719, 0.1569, 0.4916], ["O", 0.8836, 0.4451, 0.7154], ["O", 0.9291, 0.8885, 0.505], ["O", 0.8496, 0.0513, 0.0967], ["O", 0.109, 0.0163, 0.0408], ["O", 0.3981, 0.7893, 0.6815], ["O", 0.7972, 0.6631, 0.8975], ["In", 0.0423, 0.1995, 0.4302], ["O", 0.6277, 0.5316, 0.0278], ["P", 0.876, 0.7003, 0.2634], ["In", 0.2585, 0.4912, 0.6584], ["In", 0.0198, 0.083, 0.1766], ["O", 0.2192, 0.1353, 0.8329], ["O", 0.6834, 0.8995, 0.4637], ["P", 0.7491, 0.973, 0.1085], ["P", 0.4384, 0.0548, 0.5603], ["O", 0.9422, 0.2391, 0.8056], ["O", 0.9369, 0.8109, 0.2409], ["O", 0.9245, 0.4239, 0.9808], ["O", 0.6896, 0.1945, 0.8806], ["O", 0.9995, 0.2114, 0.0364], ["O", 0.0622, 0.5325, 0.1351], ["O", 0.8293, 0.6503, 0.1433], ["In", 0.4009, 0.7024, 0.1693], ["In", 0.2509, 0.757, 0.5652], ["O", 0.7668, 0.7173, 0.3336], ["O", 0.7179, 0.9412, 0.7927], ["P", 0.233, 0.3412, 0.3958], ["O", 0.2141, 0.819, 0.8674], ["In", 0.5631, 0.8604, 0.7556], ["O", 0.4188, 0.132, 0.0197], ["In", 0.0522, 0.1131, 0.8968], ["In", 0.8339, 0.2722, 0.9605], ["In", 0.7949, 0.0276, 0.4293], ["In", 0.5205, 0.172, 0.3177], ["O", 0.8007, 0.6063, 0.5482], ["O", 0.5622, 0.4936, 0.5083], ["O", 0.9796, 0.9744, 0.8114], ["O", 0.5456, 0.0131, 0.6392], ["In", 0.0726, 0.7184, 0.7868], ["O", 0.1655, 0.9038, 0.6399], ["O", 0.9007, 0.7537, 0.7163], ["In", 0.5798, 0.2122, 0.0234], ["In", 0.7012, 0.1004, 0.7242], ["O", 0.183, 0.371, 0.7681]]}, "run_times": ["r²SCAN and HSE06 on the channel's crystal in our DFT code (8 atoms): 26 s on 16 vCPUs (Intel Xeon).", "melt, quench and vibrations of the glass with PET-MAD, 6 runs (114 atoms): 1,797 to 3,970 s each on 4 vCPUs (AMD EPYC).", "r²SCAN relaxation of the glass in our DFT code, 6 runs (114 atoms): 369 to 705 s each on 16 vCPUs (AMD EPYC, Intel Xeon).", "levels of the glass in our DFT code, once with HSE06 and twice with dielectric-dependent PBE0, 6 runs (114 atoms): 285 to 582 s each on 16 vCPUs (AMD EPYC).", "melt and quench of the insulator on the channel with PET-MAD, 10 runs (234 atoms): 778 to 1,244 s each on 16 vCPUs (AMD EPYC).", "r²SCAN relaxation of the stack in our DFT code, 10 runs (234 atoms): 171 to 320 s each on 16 vCPUs (AMD EPYC, Intel Xeon)."]}